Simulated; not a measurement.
{"material": "amorphous Ge₁₆Si₁₁P₆Se₆₇", "nominal_atomic_percent": {"Ge": 16.0, "P": 6.0, "Se": 67.0, "Si": 11.0}, "how_its_cells_were_made": "A learned potential (a NEP) cooled 6 melts of about 100 atoms (starting temperature 1200 K) at 0.7 K/ps, under 0.3 GPa, and another, PET-MAD, annealed them. VASP, in r²SCAN+rVV10 without spin, then relaxed each glass's atoms and volume at 0 K. The melts were cooled under a load, which was chosen to bring six trial glasses near their measured densities. So fast a quench leaves more disorder than a real glass has, and the composition may really crystallise or unmix.", "cells": 6, "density": {"method": "The volume that VASP's r²SCAN+rVV10 gave after the learned potential's quench.", "known_error": "It was about 4% under the measured density in 32 chalcogenide glasses and films.", "g_per_cm3": 3.71}, "thermal_conductivity": {"method": "Calculated by the harmonic theory of Allen and Feldman, in r²SCAN+rVV10 without spin, by our plane-wave PAW DFT code. That relaxed each cell's atoms again at its volume, to 0.003 eV/Å, and found its force constants by perturbation theory, at 300 eV and Γ. They were interpolated to 4×4×4 wavevectors, with the long-ranged forces of the Born charges. A mode's diffusivity sums its couplings to the others by the heat flux, and we gave that sum's delta function a Gaussian's standard deviation of 0.44 to 0.46 meV, which is four spacings of the lower half of the modes. The modes have Bose–Einstein statistics, and the structure is frozen at every temperature. Anharmonicity, the long free paths of sound waves, any electrons' heat and a film's interfaces are left out.", "known_error": "It usually reads low, and it failed its check on changes. For about 35 chalcogenide glasses and films at room temperature, it gave a median of about 0.75 of the measured value, and 0.6 to 1.15 for eight in ten. Most bulk selenides read about 0.7, as did Ge₂Sb₂Te₅, the best-measured film, while one laboratory's films and two Te-rich glasses mostly read high. It followed the changes among bulk Ge–Ga–Se glasses, but among like tellurides it did worse than assuming none. Other temperatures are unchecked, and many such glasses soften or crystallise below 600 K.", "numerical_tests": "In tests on about ten chalcogenide cells, another k-point moved the value at 300 K by up to 4%, and the recommended 500 eV by about 1% at most. Leaving out the Born charges' forces lowered it by 2 to 6%. VASP's force constants, with our own sum, gave 7% more in one cell. Twice the atoms moved GeSe₂'s by −1 ± 3%.", "at_300_k_w_per_m_k": 0.129, "its_standard_error_over_the_cells": 0.003, "by_cell_at_300_k_w_per_m_k": {"1": 0.126, "2": 0.128, "3": 0.126, "4": 0.122, "5": 0.138, "6": 0.137}, "thermal_diffusivity_at_300_k_mm2_per_s": 0.106, "by_temperature_w_per_m_k": {"100 K": 0.115, "150 K": 0.122, "200 K": 0.126, "250 K": 0.128, "300 K": 0.129, "400 K": 0.131, "500 K": 0.131, "600 K": 0.132}}, "minimum_thermal_conductivity": {"method": "Cahill and Pohl's formula, for comparison, with the speeds of sound from Voigt's averages of VASP's r²SCAN+rVV10 elastic constants. For those a learned potential proposed how the ions follow a strain.", "known_error": "It reads high. For about 35 chalcogenides, the value at 300 K was a median 1.3 times the measured one, and 1.1 to 2.1 for eight in ten. Such cells' Young's moduli average about 14% under the measured ones, so the speeds are probably a little low.", "longitudinal_and_transverse_speeds_km_per_s": [2.12, 1.13], "at_300_k_w_per_m_k": 0.24, "at_high_temperature_w_per_m_k": 0.25}, "thermodynamics": {"method": "Our harmonic sums over the same r²SCAN+rVV10 modes of our DFT code, at constant volume.", "known_error": "They weren't checked against measurements. They leave out anharmonicity, expansion, the glass transition and the configurational entropy.", "heat_capacity_j_per_g_k": {"100 K": 0.221, "150 K": 0.272, "200 K": 0.301, "250 K": 0.318, "300 K": 0.329, "400 K": 0.341, "500 K": 0.347, "600 K": 0.351}, "vibrational_entropy_at_300_k_j_per_k_and_mole_of_atoms": 37.6, "zero_point_energy_mev_per_atom": 33.6}, "vibrations": {"method": "Our sums over the same harmonic r²SCAN+rVV10 modes and Allen–Feldman diffusivities of our DFT code, with the cells pooled. A participation ratio is 1 where all atoms share a mode's energy equally.", "known_error": "They weren't checked against measurements. In four cells of various glasses, VASP's wavenumbers agreed within about 5 cm⁻¹ (root mean square). So small a cell describes the lowest band poorly, and overstates a localised mode's participation ratio.", "columns": ["per cent of the modes", "their mean diffusivity in mm²/s", "per cent of the conductivity at 300 K", "their mean participation ratio at Γ", "per cent of the infrared intensity at Γ, by the Born charges of every cell"], "by_wavenumber_per_cm": {"0 to 50": [14.4, 0.296, 43.9, 0.41, 0.3], "50 to 100": [22.5, 0.151, 34.6, 0.41, 1.6], "100 to 150": [16.1, 0.081, 13.0, 0.34, 2.3], "150 to 200": [6.8, 0.018, 1.2, 0.13, 2.1], "200 to 250": [9.3, 0.014, 1.2, 0.1, 9.1], "250 to 300": [11.4, 0.031, 3.2, 0.11, 27.3], "300 to 350": [6.4, 0.015, 0.8, 0.07, 8.9], "350 to 400": [3.8, 0.016, 0.5, 0.05, 16.0], "400 to 450": [5.9, 0.029, 1.3, 0.05, 24.0], "450 to 500": [3.2, 0.017, 0.4, 0.05, 7.8], "500 to 550": [0.2, 0.002, 0.0, 0.03, 0.5]}}, "dielectric_response": {"method": "Perturbation theory in r²SCAN+rVV10 by our DFT code, on one shifted k-point, with the ions' part from the harmonic modes at Γ. One soft mode can dominate that part in a cell, so these are medians over every cell.", "known_error": "These weren't checked against measurements, and defect levels in a quenched cell's gap can inflate them. In 99 chalcogenide cells the electronic constant was a median 6% above that of a method in VASP, and the static one 9%. In cell 3, the program warned that the k-points may be too few for this response.", "electronic_dielectric_constant": 5.53, "static_dielectric_constant": 7.24, "mean_born_charges_e": {"Ge": 2.26, "P": 1.18, "Se": -1.01, "Si": 2.27}}, "run_times": ["r²SCAN+rVV10 relaxation, perturbation theory with a field and Allen–Feldman sums in our DFT code, 6 runs (100 atoms): 744 to 1,101 s each on 16 vCPUs (AMD EPYC)."]}